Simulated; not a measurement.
{"formula": "La2CoZnIn", "space_group": "P4/mmm", "property": "relaxed structure and formation energy", "method": {"name": "r²SCAN", "program": "dft", "known_error": "On alloys and other crystals with few anions or none in our tests, it missed measured formation enthalpies by 0.05 eV per atom and volumes by 1.5% on average. Its competing phases and elements may have used any of our builds. Put on one zero, their energies agreed within 0.13 meV per atom in nine of ten, but about one magnetic run in fifty ended in another state."}, "notes": ["A learned potential took the relaxation's first steps, and DFT finished it. No distortion of lower symmetry was looked for, except any that an order of spins or orbitals brings, so the crystal may be unstable against one.", "The hull is built from a list of measured and predicted phases of these elements, in the same method. Most of those were relaxed by a learned potential and then loosely by DFT, which in a few left the potential's cell as it was.", "In our tests the cohesive energies of 22 transition metals missed by 0.4 eV per atom on average, and a compound carries its elements' errors in proportion.", "The states at the Fermi level are averaged over about 0.1 eV.", "Our list of phases has no other structure of this formula, so none was compared.", "r²SCAN puts the magnetic metals Cr, Fe and Co too low in energy beside many of their compounds, so one that has been made can seem unstable, most of all where that element is among its competing phases. In our tests, the formation energies of CoSb, Co₂P, Zr₂Co, HfCo₂, FeGe, FeSi and Cr₃Si lay about 0.1 to 0.2 eV per atom above measured ones, but those of Pt's alloys with Cr or Fe (CrPt₃, FePt, FePt₃ and Fe₃Pt) lay about as far below."], "structure": {"cell": {"a": 5.185, "c": 4.761}, "sites": [["La", "2e", 0, 0.5, 0.5], ["Co", "1b", 0, 0, 0.5], ["Zn", "1a", 0, 0, 0], ["In", "1c", 0.5, 0.5, 0]], "relaxed_in": "r²SCAN", "before_relaxation": {"source": "a calculated one from the Alexandria database", "space_group": "P4/mmm", "cell": {"a": 5.223, "c": 4.785}, "sites": [["La", "2e", 0, 0.5, 0.5], ["Co", "1b", 0, 0, 0.5], ["Zn", "1a", 0, 0, 0], ["In", "1c", 0.5, 0.5, 0]]}}, "values": {"formation_energy_eV_per_atom": -0.258, "energy_above_hull_meV_per_atom": 147, "cohesive_energy_eV_per_atom": 3.55, "band_gap_eV": 0.0, "states_at_fermi_level_per_eV_per_atom": 0.66, "unenhanced_sommerfeld_coefficient_mJ_per_K2_per_mol_of_atoms": 1.55, "density_g_per_cm3": 6.71, "volume_Å3_per_atom": 25.6, "magnetic_order": "none", "dimensions_of_bonding": 3, "is_polar": false, "nearest_neighbours_Å": {"Co–Zn": 2.38, "La–Co": 2.59, "La–In": 3.52}, "neighbours": {"La": "2 Co at 2.59 Å (180° apart), 4 Zn at 3.52 Å, 4 In at 3.52 Å and 4 La at 3.67 Å", "Co": "2 Zn at 2.38 Å and 4 La at 2.59 Å", "Zn": "2 Co at 2.38 Å (180° apart)", "In": "8 La at 3.52 Å"}, "shortest_distances_of_other_pairs_Å": {"Zn–In": 3.67}, "lowest_mixture_of_other_formulas": [{"formula": "LaCo2Zn", "space_group": "Pmma", "share_of_atoms": 0.4, "formation_energy_eV_per_atom": -0.177, "structure_is_from": "Alexandria"}, {"formula": "LaIn", "space_group": "I4/mmm", "share_of_atoms": 0.25, "formation_energy_eV_per_atom": -0.66, "structure_is_from": "our own calculations"}, {"formula": "La5In3", "space_group": "I4/mcm", "share_of_atoms": 0.2, "formation_energy_eV_per_atom": -0.547, "structure_is_by_analogy": true}, {"formula": "LaZn2", "space_group": "Imma", "share_of_atoms": 0.15, "formation_energy_eV_per_atom": -0.4, "structure_is_from": "the Materials Project"}], "energy_above_that_mixture_meV_per_atom": 147}, "notes_on_the_results": {"notes": ["The formation energy is relative to double hcp La, ferromagnetic fcc Co (lower in r²SCAN than its usual form), hcp Zn and tetragonal In.", "No lower state came from starting with parallel or opposed spins. The first, coarse run had moments, which died in the relaxation."]}, "run_times": {"relaxation_and_ground_state": ["The learned potential PET-OMat, first guess at the structure, which DFT may not use (5 atoms): 8 s on 4 vCPUs (AMD EPYC).", "r²SCAN single point, 12 runs: from 7 s (5 atoms, 360 k-points, light settings) to 22 s (10 atoms, 180 k-points, spin-polarised, light settings) on 4 vCPUs (AMD EPYC), summing to 2.5 min.", "r²SCAN relaxation, 2 runs (5 atoms, 288 k-points, spin-polarised, 5 steps): 26 to 32 s each on 4 vCPUs (AMD EPYC).", "r²SCAN single point with band energies (5 atoms, 360 k-points, bands at 165 k-points): 13 s on 4 vCPUs (AMD EPYC).", "Together these used 15 vCPU-minutes."]}}